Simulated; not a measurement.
{"formula": "LiCaCoH6", "space_group": "F-43m", "property": "electric field gradients and quadrupole couplings", "method": {"name": "r²SCAN", "program": "dft", "known_error": "In our tests on 74 crystals, 83 quadrupole couplings of various elements lay typically 10% from the measured ones, and within 25% four times in five, though small ones can be far off."}, "notes": ["The gradients are for atoms at rest. Vzz is the tensor's principal value of largest size. A coupling is the size of eQVzz/h, for the isotope's tabulated quadrupole moment Q (Stone, IAEA, INDC(NDS)-0833, 2021).", "Our tests had no ²H.", "The remaining notes are on the crystal's structure and ground state.", "The gap in r²SCAN is typically 20 to 30% too narrow, by our tests."], "values": {"sites": {"Li": {"Vzz_1e21_V_per_m2": 0.0}, "Ca": {"Vzz_1e21_V_per_m2": 0.0}, "Co": {"Vzz_1e21_V_per_m2": 0.0}, "H": {"Vzz_1e21_V_per_m2": 1.0, "asymmetry": 0.33, "Vzz_axis": "along ⟨100⟩ (towards a neighbouring Co)", "isotope": "2H", "quadrupole_coupling_size_MHz": 0.069, "highest_NQR_line_MHz": 0.057}}}, "structure": {"cell": {"a": 6.75}, "sites": [["Li", "4a", 0, 0, 0], ["Ca", "4b", 0.5, 0.5, 0.5], ["Co", "4c", 0.25, 0.25, 0.25], ["H", "24g", 0.024, 0.25, 0.25]], "relaxed_in": "r²SCAN", "starting_structure": "a calculated one, made by putting other elements into a structure from the Materials Project or the Crystallography Open Database and relaxing it with the learned potential PET-OMat"}, "ground_state": {"method": "r²SCAN", "program": "dft", "energy_above_hull_meV_per_atom": 0, "magnetic_order": "none"}, "run_times": {"this_property": ["r²SCAN single point with electric field gradients (9 atoms, 8×8×8 k-mesh): 6 s on 4 vCPUs (Intel Xeon)."]}}